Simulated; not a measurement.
{"formula": "CuInGeS4", "space_group": "I-4", "property": "vacancy", "of": {"defect": "Ge vacancy", "charge": 0}, "method": {"name": "r²SCAN supercell, relaxed in a fixed cell", "program": "dft", "known_error": "In 25 pure metals the vacancy's energy was 0.3 eV from the measured one on average and up to 1.1 eV off, and five vacancies other than O's in compounds with a gap were 0.2 to 1.1 eV too low; no alloy or metallic compound was checked, and of magnetic compounds only two oxides, whose O vacancies were 0.3 and 0.9 eV too high."}, "notes": ["It is in a supercell of 63 atoms that repeats every 10.1 Å.", "In the compound the chemical potential of Ge is at most its element's, and wherever it is lower, the vacancy costs less by as much.", "Only the neutral defect was calculated, though in a crystal with a gap a charged one may cost less.", "The remaining notes are on the crystal's structure and ground state.", "r²SCAN puts Cu's and Ag's filled d levels too high, so such a compound's gap is typically 0.6 to 1.1 eV too narrow, and can close."], "caution": "Some of these results are doubtful; see the notes after them.", "structure": {"cell": {"a": 5.573, "c": 10.092}, "sites": [["Cu", "2a", 0, 0, 0], ["In", "2b", 0, 0, 0.5], ["Ge", "2c", 0, 0.5, 0.25], ["S", "8g", 0.2264, 0.2444, 0.1342]], "relaxed_in": "r²SCAN", "starting_structure": "a calculated one from the Materials Project"}, "values": {"formation_energy_with_its_atom_put_in_its_element_eV": 2.94, "element_as": "Ge (space group Fd-3m)", "change_of_net_moment_muB": 0.0}, "ground_state": {"method": "r²SCAN", "program": "dft", "energy_above_hull_meV_per_atom": 0, "magnetic_order": "none"}, "notes_on_the_results": {"notes": ["With no atom moved, it would take 5.61 eV in a run without spin, and perhaps far less with spin.", "Relaxing moves the nearest atoms: 4 S by 0.42 Å inwards. That counts only the distance from the site, and the whole move is up to 0.88 Å. The distances that shorten by 0.4 Å or more, to under 3.6 Å, are 2 S–S from 3.81 to 2.15 Å.", "The crystal's gap in r²SCAN is 1.56 eV, and the vacancy leaves no level deep in it, and no free electrons or holes.", "A learned potential (PET-OMat) gave DFT its first guess, and found no other low minimum by pushing the atoms around this vacancy. From the undistorted crystal, DFT reached the same energy. Five further starting structures for DFT had a new bond or two between the vacancy's anions, or one anion moved into the empty site. Those gave no clearly lower form. Also relaxed: the same site from a starting structure with an anion in the empty site, 1.09 eV higher (its largest move is S's 1.78 Å, its shortest new contact is S–S at 2.10 Å and its highest filled level lies about 0.5 eV above the valence band)."]}, "run_times": {"this_property": ["The learned potential PET-OMat, relaxations of a supercell with a vacancy (62 atoms, 1 defect position): 36 s on 16 vCPUs (AMD EPYC).", "r²SCAN relaxation in a fixed cell, 8 runs (4 k-points): from 22 s (62 atoms, 6 steps) to 54 s (62 atoms, 10 steps) on 16 vCPUs (AMD EPYC), summing to 4.9 min.", "r²SCAN single point, 15 runs (62 atoms): from 19 s to 31 s (both of those: 4 k-points, spin-polarised) on 16 vCPUs, summing to 6.0 min.", "r²SCAN single point, 3 runs: from 6 s (7 atoms, 36 k-points) to 40 s (62 atoms, 4 k-points) on 4 vCPUs (AMD EPYC), summing to 57 s.", "Together these used 3.1 vCPU-hours.", "Its runs, timed or not, include those on the perfect crystal, but not any shared ones behind its element's energy."]}}